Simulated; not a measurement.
{"formula": "C18H12MnNO7", "space_group": "P-1", "property": "orbital make-up of the electronic states", "method": {"name": "r²SCAN+rVV10, with Löwdin's projections of the states", "program": "our DFT code", "known_error": "In our tests on 61 crystals, our DFT code and VASP agreed within 0.05 eV on a centre and 1 point on a share nine times in ten, but another choice of orbitals often changes a share by 10 to 60% of itself, and typically moves a centre by 0.1 eV, or by 0.3 for an early metal's d and 0.7 for a metal's p."}, "notes": ["Our DFT code projects the states on free atoms' orbitals, made orthogonal by Löwdin's method, and our own script averages over energy, so counts and shares are approximate.", "A shell's centre is the mean energy of the middle 80% of its filled states, over all its element's atoms, and its marks are the means around their 10% and 90% points. Its count includes its share of the bonds, so a formally empty shell has one too.", "Energies are from the valence-band top, and states are counted down to −12 eV. A shell may have gaps between its marks, so its centre is a mean and needn't be a level. Weight in a distant band can pull a mark far out, and the centre too.", "The shares of the highest filled and the lowest empty state are means over any states that are degenerate with them. Those within 0.3 eV can differ, since a flatter band nearby can outweigh that state.", "The rest of the states lies in shells that aren't named, such as most elements' outer s, or in no orbital, as between the atoms. Most metals' empty p shells aren't projected on, so their neighbours' counts and shares take in part of that weight.", "The remaining notes are on the crystal's structure and ground state.", "In a crystal of molecules, the gap in r²SCAN+rVV10 was typically 35 to 45% narrower than by G₀W₀ in our tests."], "caution": "Some of these results are doubtful; see the notes after them.", "structure": {"cell": {"a": 6.854, "b": 11.171, "c": 11.816, "alpha": 67.86, "beta": 84.17, "gamma": 87.78}, "sites": [["N", "2i", 0.2363, 0.1718, 0.0445], ["H", "2i", -0.0166, 0.3821, 0.6181], ["H", "2i", 0.0946, 0.6132, 0.1807], ["H", "2i", 0.0953, 0.776, 0.6112], ["H", "2i", 0.1801, 0.3638, 0.7102], ["H", "2i", 0.252, 0.5473, 0.0189], ["H", "2i", 0.2914, 0.017, 0.991], ["H", "2i", 0.3999, 0.4761, 0.8925], ["H", "2i", 0.3876, 0.3153, 0.3558], ["H", "2i", 0.4115, 0.6637, 0.5676], ["H", "2i", 0.4459, 0.6232, 0.2492], ["H", "2i", 0.4838, 0.1788, 0.4728], ["H", "2i", 0.4958, 0.1406, 0.8005], ["Mn", "2i", 0.0681, 0.0724, 0.2065], ["C", "2i", 0.0099, 0.5795, 0.7057], ["C", "2i", 0.0176, 0.7086, 0.694], ["C", "2i", 0.0716, 0.2523, 0.215], ["C", "2i", 0.0727, 0.9234, 0.1808], ["C", "2i", 0.0745, 0.9955, 0.6487], ["C", "2i", 0.0876, 0.5133, 0.1906], ["C", "2i", 0.1238, 0.4227, 0.6231], ["C", "2i", 0.1548, 0.8619, 0.8674], ["C", "2i", 0.1722, 0.3457, 0.1107], ["C", "2i", 0.1779, 0.4746, 0.0996], ["C", "2i", 0.2649, 0.2994, 0.0191], ["C", "2i", 0.2664, 0.4191, 0.5185], ["C", "2i", 0.2942, 0.0458, 0.2832], ["C", "2i", 0.3191, 0.1188, 0.9666], ["C", "2i", 0.379, 0.3743, 0.9125], ["C", "2i", 0.4342, 0.188, 0.8607], ["C", "2i", 0.4553, 0.2818, 0.4421], ["C", "2i", 0.4657, 0.3188, 0.8334], ["O", "2i", 0.0741, 0.828, 0.164], ["O", "2i", 0.1026, 0.5536, 0.6103], ["O", "2i", 0.1658, 0.0354, 0.5552], ["O", "2i", 0.2954, 0.8156, 0.91], ["O", "2i", 0.3196, 0.2979, 0.5374], ["O", "2i", 0.3222, 0.5126, 0.4297], ["O", "2i", 0.4359, 0.0337, 0.3299]], "relaxed_in": "r²SCAN+rVV10", "starting_structure": "a measured one from the Crystallography Open Database"}, "values": {"filled_shells": {"N 2p": {"electrons_per_atom": 3.6, "centre_eV": -5.23, "lower_mark_eV": -10.5, "upper_mark_eV": -2.5}, "H 1s": {"electrons_per_atom": 0.7, "centre_eV": -5.98, "lower_mark_eV": -9.8, "upper_mark_eV": -3.1}, "Mn 3d": {"electrons_per_atom": 5.9, "centre_eV": -1.85, "lower_mark_eV": -6.2, "upper_mark_eV": -0.5}, "C 2p": {"electrons_per_atom": 2.6, "centre_eV": -5.37, "lower_mark_eV": -9.3, "upper_mark_eV": -1.4}, "O 2p": {"electrons_per_atom": 4.4, "centre_eV": -5.68, "lower_mark_eV": -8.8, "upper_mark_eV": -1.8}}, "shares_within_0.3_eV_of_the_valence_band_top_percent": {"C 2p": 71, "O 2p": 14, "Mn 3d": 8, "N 2p": 4, "H 1s": 1, "the rest": 1}, "shares_within_0.3_eV_of_the_conduction_band_bottom_percent": {"C 2p": 72, "N 2p": 15, "O 2p": 5, "Mn 3d": 2, "H 1s": 1, "the rest": 5}, "shares_of_the_highest_filled_state_percent": {"C 2p": 75, "O 2p": 14, "Mn 3d": 5, "N 2p": 3, "H 1s": 2, "the rest": 1}, "shares_of_the_lowest_empty_state_percent": {"C 2p": 78, "N 2p": 11, "O 2p": 5, "Mn 3d": 1, "H 1s": 1, "the rest": 5}}, "ground_state": {"method": "r²SCAN+rVV10", "program": "our DFT code", "energy_above_hull_meV_per_atom": 301, "magnetic_order": "none"}, "notes_on_the_results": {"notes": ["What a shell has below the lowest energy that is counted, as in the 2s bands of N, O and F, is left out, so its count can be short. That limit may run through a band here, so the marks and centres of N 2p may depend on it."]}, "run_times": {"this_property": ["Our DFT code, r²SCAN+rVV10 single point with density of states (78 atoms, 36 k-points, 240-point k-mesh for the density of states): 6.4 min on 16 vCPUs (Intel Xeon)."]}}